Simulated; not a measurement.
{"formula": "Cs2U2S5", "space_group": "Cmce", "property": "altermagnetism and spin splitting", "method": {"name": "r²SCAN+rVV10", "program": "dft", "known_error": "Its classing of a given order agreed with a second analysis for all 137 antiferromagnets in our tests, so it is as sure as the calculated order and structure."}, "notes": ["These values belong to the calculated collinear order, which may well not be the real one, and another order would have others.", "The values leave out spin–orbit coupling.", "The remaining notes are on the crystal's structure and ground state.", "A partly filled 5f shell has several states in r²SCAN, and a calculation can end in one that is up to 0.1 eV per atom above the lowest, with another gap and another ranking of the magnetic orders.", "The moments on uranium are the spins alone, without the orbital moment, which opposes the spin and is usually as large or larger. The real moments on uranium, and their order, may be quite different, or they may vanish.", "r²SCAN puts the filled 5f levels of uranium too high and the empty ones too low, so the real gap may be much wider than r²SCAN's.", "With spin–orbit coupling a gap in r²SCAN+rVV10 is usually too narrow, so it needn't be nearer the real one than the gap without.", "r²SCAN+rVV10 can choose the wrong magnetic order, or give one to a crystal that really has none."], "caution": "The crystal's structure or ground state is in some doubt; see the notes after the results.", "values": {"is_altermagnet": false, "largest_spin_moment_within_a_sphere_μB": 1.87, "best_other_order_less_best_altermagnet_meV_per_magnetic_atom": -7.2}, "structure": {"cell": {"a": 16.678, "b": 7.695, "c": 7.7}, "sites": [["Cs", "8d", 0.209, 0, 0], ["U", "8f", 0, 0.1641, 0.3361], ["S", "4a", 0, 0, 0], ["S", "16g", 0.1021, 0.1434, 0.6433]], "relaxed_in": "r²SCAN+rVV10", "starting_structure": "a calculated one from the Alexandria database"}, "ground_state": {"method": "r²SCAN+rVV10", "program": "dft", "energy_above_hull_meV_per_atom": 0, "magnetic_order": "antiferromagnetic"}, "notes_on_the_results": {"notes": ["In the calculated order, spins are opposed in all of the U–U pairs at 3.57 Å and in half at 4.07 Å. The real crystal's pattern can be another.", "It isn't an altermagnet, since a translation takes one spin's atoms to the other's, which makes the two spins' bands the same at every k-point. Of the orders that were searched, the best altermagnet lies 7.2 meV per U higher. That compares the best order of each sort on the structure and k-points of the search's rougher runs, and so leaves out what each gains by relaxing.", "The remaining notes are on the crystal's structure and ground state.", "The ground state's band edges weren't searched for again with spin–orbit coupling, so its gap with that may be too wide."]}}